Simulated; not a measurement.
{"formula": "K2CuCr2O8·2H2O", "space_group": "P-1", "property": "electric field gradients and quadrupole couplings", "method": {"name": "r²SCAN+U (U = 3 eV on Cu and 1 eV on Cr)", "program": "dft", "known_error": "In our tests on 74 crystals, none a known magnet or with a U, 83 quadrupole couplings lay typically 10% from the measured ones, but small ones can be far off, and in four salts with nearly degenerate d orbitals Fe's Mössbauer splittings were mostly 1.6 to 3 times too large."}, "notes": ["The gradients are for atoms at rest. Vzz is the tensor's principal value of largest size. A coupling is the size of eQVzz/h, for the isotope's tabulated quadrupole moment Q (Stone, IAEA, INDC(NDS)-0833, 2021). A site's number counts its element's sites in the structure's order.", "The gradients are those of the magnetic state, whose order, uneven filling of the orbitals or slight distortion can give a site a gradient or an asymmetry that the structure's symmetry forbids. Where it makes a site's atoms differ, the largest is given. An NQR line leaves out the hyperfine field of that order, which would split it.", "Our tests had no ²H. Where water or a CH₃, NH₃ or NH₄ group turns, a measured coupling is an average, and can be far smaller.", "The remaining notes are on the crystal's structure and ground state.", "In our tests on ten oxides and oxychlorides of divalent Cu, the gap in r²SCAN with a U missed measured ones by 0.4 eV on average, and was from 1.0 too narrow to 0.4 too wide.", "r²SCAN+U can choose the wrong magnetic order, or give one to a crystal that really has none."], "caution": "Some of these results are doubtful; see the notes after them.", "structure": {"cell": {"a": 5.795, "b": 6.222, "c": 7.368, "alpha": 110.36, "beta": 95.5, "gamma": 108.04}, "sites": [["K", "2i", 0.3487, 0.6996, 0.2408], ["Cu", "1a", 0, 0, 0], ["Cr", "2i", 0.307, 0.6604, 0.7643], ["O", "2i", 0.0596, 0.9859, 0.2647], ["O", "2i", 0.089, 0.7102, 0.8907], ["O", "2i", 0.215, 0.3616, 0.6272], ["O", "2i", 0.3489, 0.8151, 0.6273], ["O", "2i", 0.4319, 0.2596, 0.0785], ["H", "2i", 0.068, 0.1404, 0.7089], ["H", "2i", 0.1064, 0.1411, 0.3829]], "relaxed_in": "r²SCAN+U (U = 3 eV on Cu and 1 eV on Cr)", "starting_structure": "a calculated one from the Open Quantum Materials Database"}, "values": {"sites": {"K": {"Vzz_1e21_V_per_m2": -0.66, "asymmetry": 0.73, "isotope": "39K", "quadrupole_coupling_size_MHz": 0.956, "highest_NQR_line_MHz": 0.519}, "Cu": {"Vzz_1e21_V_per_m2": -19.0, "asymmetry": 0.06, "Vzz_axis": "at 89° to its shortest bond (to O)", "isotope": "63Cu", "quadrupole_coupling_size_MHz": 101, "highest_NQR_line_MHz": 50.5}, "Cr": {"Vzz_1e21_V_per_m2": -1.35, "asymmetry": 0.39, "isotope": "53Cr", "quadrupole_coupling_size_MHz": 4.89, "highest_NQR_line_MHz": 2.5}, "O1": {"Vzz_1e21_V_per_m2": -13.6, "asymmetry": 0.58, "isotope": "17O", "quadrupole_coupling_size_MHz": 8.42, "highest_NQR_line_MHz": 2.39}, "O2": {"Vzz_1e21_V_per_m2": 5.47, "asymmetry": 0.48, "isotope": "17O", "quadrupole_coupling_size_MHz": 3.39, "highest_NQR_line_MHz": 0.976}, "O3": {"Vzz_1e21_V_per_m2": 4.18, "asymmetry": 0.39, "isotope": "17O", "quadrupole_coupling_size_MHz": 2.58, "highest_NQR_line_MHz": 0.754}, "O4": {"Vzz_1e21_V_per_m2": 2.46, "asymmetry": 0.88, "isotope": "17O", "quadrupole_coupling_size_MHz": 1.52, "highest_NQR_line_MHz": 0.41}, "O5": {"Vzz_1e21_V_per_m2": 3.68, "asymmetry": 0.52, "isotope": "17O", "quadrupole_coupling_size_MHz": 2.28, "highest_NQR_line_MHz": 0.653}, "H1": {"Vzz_1e21_V_per_m2": 3.14, "asymmetry": 0.14, "isotope": "2H", "quadrupole_coupling_size_MHz": 0.217, "highest_NQR_line_MHz": 0.171}, "H2": {"Vzz_1e21_V_per_m2": 3.22, "asymmetry": 0.14, "isotope": "2H", "quadrupole_coupling_size_MHz": 0.223, "highest_NQR_line_MHz": 0.175}}}, "ground_state": {"method": "r²SCAN+U", "program": "dft", "energy_above_hull_meV_per_atom": 0, "magnetic_order": "antiferromagnetic", "kind_of_order_is_decided_in_this_method": false}, "notes_on_the_results": {"notes": ["By Löwdin's projections, Cu's d orbitals hold 9.20 electrons, and dxy + dx²−y² − (dxz + dyz)/2 − dz² is −0.70, with z along the axis of Vzz. These counts move charge from anions to cations, so they compare only between sites with like neighbours, and to about 0.03 electron. A positive imbalance makes Vzz more positive, but uneven p orbitals, which aren't counted, often outweigh it.", "Where the asymmetry is near 1, Vzz's sign and axis say little.", "The remaining notes are on the crystal's structure and ground state.", "The magnetic order is undecided, since the lowest states are too close to rank with confidence.", "The gap depends on the order: in r²SCAN+U and on the same k-points, another state, with a net moment of 1.0 μB per formula unit, has a gap that is 0.09 eV narrower.", "The electrons with a U may settle in several states, and this is the lowest that a search found in this cell."]}, "run_times": {"this_property": ["r²SCAN+U single point with electric field gradients (38 atoms, 105 k-points, spin-polarised): 28 s on 16 vCPUs (AMD EPYC).", "r²SCAN+U single point (38 atoms, 105 k-points, spin-polarised): 64 s on 16 vCPUs (AMD EPYC).", "Together these used 25 vCPU-minutes."]}}